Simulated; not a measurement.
{"formula": "Sr5Ag4In", "space_group": "P4/mmm", "property": "plasma frequency and Fermi velocity", "method": {"name": "r²SCAN", "program": "The DFT code and BoltzTraP2 26.3.1", "known_error": "In our tests on 28 metals, its plasma frequencies missed the measured ones by 13% in the median and were mostly too high, most of all in the magnets Fe and FeSn, at 1.7 and 2.6 times the measured."}, "notes": ["BoltzTraP2 interpolated the bands from 3125 irreducible k-points. The sums over the Fermi surface are at 300 K, without spin–orbit coupling. The plasma frequency is Drude's, unscreened. All electrons are taken to have one mean free path λ, which isn't calculated. Correlations that make electrons heavier are left out."], "structure": {"cell": {"a": 3.916, "c": 19.826}, "sites": [["Sr", "1a", 0, 0, 0], ["Sr", "2g", 0, 0, 0.1951], ["Sr", "2g", 0, 0, 0.3925], ["Ag", "2h", 0.5, 0.5, 0.0967], ["Ag", "2h", 0.5, 0.5, 0.2935], ["In", "1d", 0.5, 0.5, 0.5]], "relaxed_in": "r²SCAN", "starting_structure": "a calculated one from the Alexandria database"}, "values": {"plasma_frequency_eV": 4.51, "rms_fermi_velocity_1e5_m_per_s": 5.98, "resistivity_times_mean_free_path_1e-16_ohm_m2": 16.3, "lowest_plasma_frequency_eV": 3.59, "highest_plasma_frequency_eV": 4.9, "resistivity_times_mean_free_path_along_best_axis_1e-16_ohm_m2": 13.4, "resistivity_times_mean_free_path_along_worst_axis_1e-16_ohm_m2": 28.9}, "ground_state": {"method": "r²SCAN", "program": "dft", "energy_above_hull_meV_per_atom": 53, "magnetic_order": "none"}, "notes_on_the_results": {"notes": ["The plasma frequency is 4.90 eV in the ab plane and 3.59 along c, with a root mean square of 4.51. On their own k-mesh, these sums have 0.66 states per eV and atom at the Fermi level.", "The resistivity times λ is 13.4 × 10⁻¹⁶ Ω m² in the ab plane and 28.9 along c, with a harmonic mean of 16.3."]}, "run_times": {"this_property": ["r²SCAN single point with band energies (10 atoms, 144 k-points, bands at 44 k-points): 31 s on 4 vCPUs (AMD EPYC).", "r²SCAN single point with band energies, 13 runs (10 atoms, 144 k-points): from 11 s (bands at 84 k-points) to 42 s (bands at 1,042 k-points) on 16 vCPUs (AMD EPYC), summing to 5.0 min.", "BoltzTraP2, band interpolation and Boltzmann transport, 6 runs (10 atoms): from 8 s (8 bands, 44 irreducible k-points) to 89 s (9 bands, 3,125 irreducible k-points) on 4 vCPUs (AMD EPYC), summing to 2.5 min.", "Together these used 93 vCPU-minutes."]}}